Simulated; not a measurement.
{"formula": "Tl2PbSnCl6", "space_group": "P2_1/c", "property": "Bader charges", "method": {"name": "r²SCAN+rVV10, with Bader's analysis of the density", "program": "our DFT code", "known_error": "In our tests on over 100 crystals, our DFT code's and VASP's mean charges of an element differed by 0.01 e in the median, and by about 0.3 e at most, in perchlorates, where our DFT code's match a calculation with all the electrons."}, "notes": ["A Bader charge is not an oxidation state: in a salt it's usually smaller, and in an alloy it also counts how the atoms share the space.", "Our own script averages the atoms' charges, and gives any maximum of the density on a bond between two like atoms of a non-metal or metalloid to those atoms.", "The values leave out spin–orbit coupling.", "The remaining notes are on the crystal's structure and ground state.", "Without spin–orbit coupling, the gap in r²SCAN+rVV10 of a halide of Tl or Pb is typically about 10% too narrow.", "With spin–orbit coupling a gap in r²SCAN+rVV10 is usually too narrow, so it needn't be nearer the real one than the gap without."], "values": {"mean_charges_e": {"Tl": 0.76, "Pb": 1.32, "Sn": 1.36, "Cl": -0.7}, "mean_basin_volumes_Å3": {"Tl": 31.0, "Pb": 23.7, "Sn": 21.6, "Cl": 32.4}}, "structure": {"cell": {"a": 6.974, "b": 8.054, "c": 12.811, "beta": 122.91}, "sites": [["Tl", "4e", 0.2933, 0.0926, 0.7504], ["Pb", "2a", 0, 0, 0], ["Sn", "2d", 0.5, 0, 0.5], ["Cl", "4e", 0.13, 0.0348, 0.2528], ["Cl", "4e", 0.219, 0.6812, 0.0549], ["Cl", "4e", 0.3972, 0.1866, 0.056]], "relaxed_in": "r²SCAN+rVV10", "starting_structure": "a calculated one from the Alexandria database"}, "ground_state": {"method": "r²SCAN+rVV10", "program": "our DFT code", "energy_above_hull_meV_per_atom": 42, "magnetic_order": "none"}, "run_times": {"this_property": ["Our DFT code, r²SCAN+rVV10 single point with Bader charges (20 atoms, 72 k-points): 25 s on 16 vCPUs (Intel Xeon)."]}}